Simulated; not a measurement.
{"formula": "TiO2", "space_group": "P4_2/mnm", "property": "relaxed structure and ground state", "method": {"name": "vdW-DF3-opt2", "program": "VASP 6.6.1", "in_general": "The crystal is relaxed with density functional theory in VASP, a plane-wave PAW code, using vdW-DF3-opt2, a nonlocal van der Waals functional, with spin. DFT starts from a learned potential's guess (PET-MAD or PET-OMat) where that lies near the starting structure, and from the starting structure too where the guess goes far. A few collinear magnetic orders are tried wherever a moment survives, and the relaxation keeps the starting symmetry unless such an order lowers it. All this is at 0 K, for perfectly ordered crystals, without zero-point energy, spin–orbit coupling or a Hubbard U. VASP gives the energies, forces and stresses, and our own optimiser moves the atoms and the cell, with the stress corrected for the finite cutoff."}, "values": {"volume_Å3_per_atom": 10.45, "density_g_per_cm3": 4.23, "formation_energy_eV_per_atom": -3.252, "band_gap_eV": 1.83, "least_direct_gap_eV": 1.83, "magnetic_order": "none"}, "structure": {"cell": {"a": 4.608, "c": 2.953}, "sites": [["Ti", "2a", 0, 0, 0], ["O", "4f", 0.3043, 0.3043, 0]], "relaxed_in": "vdW-DF3-opt2", "starting_structure": "a measured one from the Crystallography Open Database", "before_relaxation": {"space_group": "P4_2/mnm", "cell": {"a": 4.592, "c": 2.957}, "sites": [["Ti", "2a", 0, 0, 0], ["O", "4f", 0.305, 0.305, 0]]}}, "measured": ["Measured at 300 K: a = 4.592 Å and c = 2.957 Å (Swope et al., American Mineralogist 80, 448, 1995; COD 9001681). The relaxed volume is 0.6% larger. In the measured cell, the relaxed fractional coordinates put every atom within 0.01 Å of its measured place."], "notes_on_the_results": {"notes": ["Relaxed TiO₂: space group P4_2/mnm, 6 atoms in the primitive cell, 10.45 Å³ per atom, 4.23 g/cm³", "Neighbours: Ti has 6 O (4 at 1.95 and 2 at 1.98 Å) [TiO₆ octahedron, angles 82 to 98°]. O has 3 Ti (2 at 1.95 and 1 at 1.98 Å). The shortest Ti–Ti distance is 2.95 Å.", "Formation energy: −3.252 eV per atom, from ω-Ti (space group P6/mmm; vdW-DF3-opt2 puts this form 12 meV per atom lower than hcp Ti) and O₂ molecules.", "Magnetism: no moments survive from a start with parallel spins.", "Band gap (vdW-DF3-opt2): 1.83 eV, direct, at Γ."]}, "run_times": {"this_calculation": ["VASP, vdW-DF3-opt2 single point, 2 runs (6 atoms): 28 s (300 k-points) and 34 s (72 k-points, spin-polarised, light settings) on 16 vCPUs.", "The learned potential PET-OMat, finite-difference Hessian to precondition DFT's relaxation (6 atoms): 9 s on 4 vCPUs (AMD EPYC).", "VASP, vdW-DF3-opt2 relaxation (6 atoms, 72 k-points, 3 steps): 39 s on 16 vCPUs (AMD EPYC).", "VASP, vdW-DF3-opt2 single point with band energies (6 atoms, 144 k-points, bands at 119 k-points): 42 s on 16 vCPUs (AMD EPYC).", "Together these used 39 vCPU-minutes."]}}